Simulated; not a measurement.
{"formula": "Ba2B2O5", "space_group": "P2_1/c", "property": "surface energy and band edges", "of": {"face": "(1 0 0)", "termination": "O, with Ba at 0.09 Å and O at 0.36 Å beneath it as cut"}, "method": {"name": "r²SCAN on a slab, with HSE06 for the band edges that are marked so", "program": "dft", "known_error": "In our tests on ten faces, ionisation energies were on average 0.4 eV off in HSE06 and 0.8 in r²SCAN, and up to 1.1 and 1.7 too low (MgO), and seven faces' affinities 0.3 and 0.4 eV off on average, and up to 0.9 and 1.2; the surface energy is untested."}, "notes": ["The band edges are the crystal's own, and leave out the face's states in the gap.", "The cut breaks 11.9 Ba–O (2.73 to 2.77 Å) bonds per nm², for the two new faces together.", "The slab is bare and stoichiometric. A learned potential (PET-OMat) chose its cut and starting positions, from which r²SCAN relaxed it, with its middle held. A reconstruction may have been missed.", "The remaining notes are on the crystal's structure and ground state.", "The gap in r²SCAN is typically 20 to 30% too narrow, by our tests."], "structure": {"cell": {"a": 8.467, "b": 5.517, "c": 12.229, "beta": 92.04}, "sites": [["Ba", "4e", 0.1164, 0.0337, 0.3661], ["Ba", "4e", 0.3793, 0.5761, 0.1531], ["B", "4e", 0.1604, 0.0334, 0.079], ["B", "4e", 0.3354, 0.5598, 0.4048], ["O", "4e", 0.1056, 0.6103, 0.6598], ["O", "4e", 0.1483, 0.2222, 0.5731], ["O", "4e", 0.2433, 0.6033, 0.4982], ["O", "4e", 0.3555, 0.1615, 0.8603], ["O", "4e", 0.3904, 0.7329, 0.8586]], "relaxed_in": "r²SCAN", "starting_structure": "a calculated one from the Materials Project", "slab": {"atoms": 108, "thickness_A": 25.4, "surface_cell": {"a": 5.52, "b": 12.23, "gamma": 90.0}}}, "values": {"surface_energy_J_per_m2": 0.5, "ionisation_energy_eV": 4.45, "electron_affinity_eV": -0.17, "ionisation_energy_hse06_eV": 5.25, "electron_affinity_hse06_eV": -0.49, "filled_surface_states_above_valence_top_eV": 0.18, "tensile_surface_stress_averaged_over_directions_N_per_m": -0.6, "outer_atoms_move_out_from_slab_middle_A": {"O": -0.36}}, "ground_state": {"method": "r²SCAN", "program": "dft", "energy_above_hull_meV_per_atom": 4, "magnetic_order": "none"}, "notes_on_the_results": {"notes": ["The slab's lowest empty level lies 0.6 eV below the crystal's conduction band. It isn't counted as a state of the face, since it is bound by under 0.7 eV, if at all, and so probably spreads into the vacuum."]}, "run_times": {"this_property": ["The learned potential PET-OMat, first guess at the structure, which DFT may not use (36 atoms): 10 s on 4 vCPUs (Intel Xeon).", "The learned potential PET-OMat, screening and relaxations of candidate slabs, 4 runs: from 9 s (at most 128 atoms) to 15 min (at most 128 atoms, 13 faces) on 16 vCPUs (Intel Xeon), summing to 24 min.", "r²SCAN relaxation in a fixed cell, 7 runs (cell with vacuum): from 16 s (36 atoms, 6 k-points, 7 steps) to 4.2 min (144 atoms, 4 k-points, 15 steps) on 16 vCPUs (AMD EPYC), summing to 7.1 min.", "r²SCAN single point, 10 runs: from 12 s (36 atoms, 32 k-points) to 71 s (144 atoms, 4 k-points, cell with vacuum) on 16 vCPUs, summing to 4.4 min.", "r²SCAN single point, 3 runs (36 atoms): from 24 s (6 k-points, cell with vacuum) to 25 s (24 k-points) on 4 vCPUs (AMD EPYC), summing to 74 s.", "r²SCAN single point with band energies, 3 runs (cell with vacuum): from 65 s (72 atoms, 12 k-points, bands at 22 k-points) to 2.1 min (108 atoms, 8 k-points, bands at 18 k-points) on 16 vCPUs, summing to 4.3 min.", "r²SCAN single point with band energies, 2 runs (36 atoms, bands at 1 k-point): 11 s (12 k-points) and 14 s (18 k-points) on 4 vCPUs (AMD EPYC).", "HSE06 single point with band energies (36 atoms, 12 k-points, bands at 2 k-points): 28 s on 16 vCPUs (AMD EPYC).", "HSE06 single point, 3 runs (cell with vacuum): from 28 s (36 atoms, 6 k-points) to 52 s (72 atoms, 3 k-points) on 16 vCPUs (AMD EPYC), summing to 2.1 min.", "Together these used 11 vCPU-hours.", "These runs were for 4 cuts of its faces together."]}}